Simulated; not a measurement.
{"formula": "TaPt8Zn2", "space_group": "C2/m", "property": "relaxed structure and formation energy", "method": {"name": "r²SCAN", "program": "our DFT code", "known_error": "On alloys and other crystals with few anions or none in our tests, it missed measured formation enthalpies by 0.05 eV per atom and volumes by 1.5% on average. Its competing phases and elements may have used any of our builds. Put on one zero, their energies agreed within 0.13 meV per atom in nine of ten, but about one magnetic run in fifty ended in another state."}, "notes": ["A learned potential took the relaxation's first steps, and DFT finished it. No distortion of lower symmetry was looked for, except any that an order of spins or orbitals brings, so the crystal may be unstable against one.", "The values with spin–orbit coupling rest on a further run, with no atom moved. All the others leave it out. In our tests on six compounds, our DFT code and VASP differed by 0.01 eV per atom on average in the coupling's effect on the formation energy.", "The hull is built from a list of measured and predicted phases of these elements, in the same method. Most of those were relaxed by a learned potential and then loosely by DFT, which in a few left the potential's cell as it was.", "In our tests the cohesive energies of 22 transition metals missed by 0.4 eV per atom on average, and a compound carries its elements' errors in proportion.", "The states at the Fermi level are averaged over about 0.1 eV.", "A label such as Pt1 counts that element's sites, in the structure's order.", "The formation energy is relative to bcc Ta, fcc Pt and hcp Zn.", "Our list of phases has no other structure of this formula, so none was compared."], "values": {"formation_energy_eV_per_atom": -0.502, "energy_above_hull_meV_per_atom": 89, "cohesive_energy_eV_per_atom": 5.62, "band_gap_eV": 0.0, "states_at_fermi_level_per_eV_per_atom": 0.7, "unenhanced_sommerfeld_coefficient_mJ_per_K2_per_mol_of_atoms": 1.65, "density_g_per_cm3": 18.68, "volume_Å3_per_atom": 15.13, "magnetic_order": "none", "formation_energy_with_spin_orbit_eV_per_atom": -0.483, "band_gap_with_spin_orbit_eV": 0.0, "states_at_fermi_level_with_spin_orbit_per_eV_per_atom": 0.66, "dimensions_of_bonding": 3, "is_polar": false, "nearest_neighbours_Å": {"Pt–Zn": 2.65, "Ta–Pt": 2.73}, "neighbours": {"Ta": "12 Pt at 2.73 to 2.82 Å [cuboctahedron]", "Pt1": "3 Zn (2 at 2.67 and 1 at 2.76 Å), 1 Ta at 2.75 Å and 8 Pt at 2.76 to 2.97 Å [cuboctahedron]", "Pt2": "3 Zn (1 at 2.65 and 2 at 2.85 Å), 8 Pt at 2.72 to 2.84 Å and 1 Ta at 2.73 Å [cuboctahedron]", "Pt3": "3 Zn (1 at 2.71 and 2 at 2.79 Å), 7 Pt at 2.75 to 2.82 Å and 2 Ta at 2.77 Å [cuboctahedron]", "Pt4": "1 Zn at 2.69 Å, 9 Pt at 2.72 to 2.85 Å and 2 Ta at 2.82 Å [cuboctahedron]", "Zn": "10 Pt at 2.65 to 2.85 Å and 2 Zn at 2.88 Å [cuboctahedron]"}, "shortest_distances_of_other_pairs_Å": {"Ta–Zn": 3.89, "Ta–Ta": 3.98}, "lowest_mixture_of_other_formulas": [{"formula": "TaPt6Zn", "space_group": "P4/mmm", "share_of_atoms": 0.727, "formation_energy_eV_per_atom": -0.643, "structure_is_from": "Alexandria"}, {"formula": "Pt3Zn", "space_group": "Pm-3m", "share_of_atoms": 0.182, "formation_energy_eV_per_atom": -0.364, "structure_is_from": "the Materials Project"}, {"formula": "PtZn", "space_group": "P4/mmm", "share_of_atoms": 0.091, "formation_energy_eV_per_atom": -0.632, "structure_is_from": "the Materials Project"}], "energy_above_that_mixture_meV_per_atom": 89}, "structure": {"cell": {"a": 14.049, "b": 3.976, "c": 6.243, "beta": 107.36}, "sites": [["Ta", "2a", 0, 0, 0], ["Pt", "4i", 0.0974, 0, 0.4523], ["Pt", "4i", 0.1822, 0, 0.9265], ["Pt", "4i", 0.3626, 0, 0.8146], ["Pt", "4i", 0.4539, 0, 0.2746], ["Zn", "4i", 0.278, 0, 0.3628]], "relaxed_in": "r²SCAN", "before_relaxation": {"source": "a calculated one from the Alexandria database", "space_group": "C2/m", "cell": {"a": 14.175, "b": 4.002, "c": 6.301, "beta": 107.26}, "sites": [["Ta", "2a", 0, 0, 0], ["Pt", "4i", 0.0963, 0, 0.4521], ["Pt", "4i", 0.1822, 0, 0.9252], ["Pt", "4i", 0.3631, 0, 0.8153], ["Pt", "4i", 0.4541, 0, 0.274], ["Zn", "4i", 0.2774, 0, 0.3626]]}}, "notes_on_the_results": {"notes": ["No lower state came from starting with parallel or opposed spins."]}, "run_times": {"relaxation_and_ground_state": ["The learned potential PET-MAD, first guess at the structure, which DFT may not use (11 atoms): 20 s on 4 vCPUs (AMD EPYC).", "Our DFT code, r²SCAN single point, 2 runs (11 atoms): 16 s (200 k-points, light settings) and 21 s (72 k-points, spin-polarised) on 4 vCPUs (Intel Xeon).", "Our DFT code, r²SCAN single point, 12 runs (11 atoms): from 11 s (200 k-points, spin-polarised, light settings) to 33 s (600 k-points) on 16 vCPUs (Intel Xeon), summing to 3.5 min.", "Our DFT code, r²SCAN relaxation (11 atoms, 240 k-points, 6 steps): 14 s on 16 vCPUs (Intel Xeon).", "Our DFT code, r²SCAN single point with band energies (11 atoms, 315 k-points, bands at 404 k-points): 20 s on 16 vCPUs (Intel Xeon).", "Our DFT code, r²SCAN single point with density of states (11 atoms, 135 k-points, 1,080-point k-mesh for the density of states): 12 s on 16 vCPUs (Intel Xeon).", "Our DFT code, r²SCAN+SOC single point with density of states (11 atoms, 135 k-points, 1,080-point k-mesh for the density of states): 1.9 min on 16 vCPUs (Intel Xeon).", "Together these used 1.7 vCPU-hours."]}}